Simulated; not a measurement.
{"formula": "Cs4PbU3O12", "space_group": "Im-3m", "property": "Bader charges", "method": {"name": "r²SCAN, with Bader's analysis of the density", "program": "our DFT code", "known_error": "In our tests on over 100 crystals, our DFT code's and VASP's mean charges of an element differed by 0.01 e in the median, and by about 0.3 e at most, in perchlorates, where our DFT code's match a calculation with all the electrons."}, "notes": ["Sites are numbered by element in the order of the structure's list, and are given only where an element's atoms differ by 0.05 e or more.", "A Bader charge is not an oxidation state: in a salt it's usually smaller, and in an alloy it also counts how the atoms share the space.", "Our own script averages the atoms' charges, and gives any maximum of the density on a bond between two like atoms of a non-metal or metalloid to those atoms.", "The values leave out spin–orbit coupling.", "The remaining notes are on the crystal's structure and ground state.", "Where empty 5f levels set the gap, that in r²SCAN can be far narrower than a hybrid functional's, and we haven't tested it against measurement.", "With spin–orbit coupling a gap in r²SCAN is usually too narrow, so it needn't be nearer the real one than the gap without."], "structure": {"cell": {"a": 8.914}, "sites": [["Cs", "8c", 0.25, 0.25, 0.25], ["Pb", "2a", 0, 0, 0], ["U", "6b", 0, 0.5, 0.5], ["O", "12d", 0.25, 0, 0.5], ["O", "12e", 0.284, 0, 0]], "relaxed_in": "r²SCAN", "starting_structure": "a calculated one from the Alexandria database"}, "values": {"mean_charges_e": {"Cs": 0.85, "Pb": 1.48, "U": 2.96, "O": -1.15}, "charges_of_unlike_sites_e": {"O1": -1.19, "O2": -1.1}, "mean_basin_volumes_Å3": {"Cs": 29.1, "Pb": 20.9, "U": 14.5, "O": 14.4}}, "ground_state": {"method": "r²SCAN", "program": "our DFT code", "energy_above_hull_meV_per_atom": 15, "magnetic_order": "none"}, "run_times": {"this_property": ["Our DFT code, r²SCAN single point with Bader charges (20 atoms, 5×5×5 k-mesh): 69 s on 4 vCPUs (Intel Xeon)."]}}